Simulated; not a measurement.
{"formula": "Li3CuNp2S6", "space_group": "C2/m", "property": "effective masses", "method": {"name": "r²SCAN without spin–orbit coupling or phonons, as the bare bands' conductivity masses, averaged over each edge's carriers at 300 K", "program": "The DFT code and BoltzTraP2 26.3.1"}, "notes": ["A carrier's mass is the harmonic mean over directions.", "The distance to the next band is the least at one k-point, among the states within 0.1 eV of the edge.", "The masses are averaged over magnetic domains.", "The moments are held in their order, which a real crystal may have lost at 300 K. Another order, even of nearly the same energy, can halve or double a heavy mass.", "Values are capped at 50 mₑ. A heavier mass is only rough, and the interpolation's noise can make it far too light.", "In reality an actinide's 5f bands are much changed by spin–orbit coupling and by correlation, which are left out, so the figures for any edge that is made of them are only a rough guide.", "The remaining notes are on the crystal's structure and ground state.", "A partly filled 5f shell has several states in r²SCAN, and a calculation can end in one that is up to 0.1 eV per atom above the lowest, with another gap and another ranking of the magnetic orders.", "The ground state's moments on neptunium are the spins alone, without the orbital moments that spin–orbit coupling brings. The real moments on neptunium, and their order, may be quite different, or they may vanish.", "r²SCAN puts the filled 5f levels of neptunium too high and the empty ones too low, so the real gap may be much wider than r²SCAN's.", "r²SCAN can choose the wrong magnetic order, or give one to a crystal that really has none."], "caution": "Some of these results are doubtful; see the notes after them.", "values": {"electron_mass_mₑ": 12, "electron_masses_by_direction_mₑ": {"along b": 7.8, "along a": 8.5, "normal to the ab plane": "over 50"}, "electron_density_of_states_mass_mₑ": 11, "effective_density_of_conduction_states_at_300_K_per_cm3": 9.2e+20, "distance_to_the_next_conduction_band_of_its_spin_eV": 0.0, "hole_mass_mₑ": 4.1, "hole_masses_by_direction_mₑ": {"along [101]": 3.1, "along b": 4.2, "along [10−1]": 6.1}, "hole_density_of_states_mass_mₑ": 3.5, "effective_density_of_valence_states_at_300_K_per_cm3": 1.7e+20, "distance_to_the_next_valence_band_of_its_spin_eV": 0.05}, "structure": {"cell": {"a": 6.622, "b": 11.435, "c": 6.542, "beta": 109.67}, "sites": [["Li", "2a", 0, 0, 0], ["Li", "4g", 0, 0.3371, 0], ["Cu", "2d", 0, 0.5, 0.5], ["Np", "4h", 0, 0.1669, 0.5], ["S", "4i", 0.2514, 0, 0.7499], ["S", "8j", 0.2476, 0.3352, 0.7478]], "relaxed_in": "r²SCAN", "starting_structure": "a calculated one from the Alexandria database"}, "ground_state": {"method": "r²SCAN", "program": "dft", "energy_above_hull_meV_per_atom": 60, "magnetic_order": "antiferromagnetic"}, "notes_on_the_results": {"notes": ["Electrons: 7.83 mₑ along b, 8.50 along a and 270 normal to the ab plane, with a harmonic mean of 12.0. Their density-of-states mass, with all bands and valleys, is 11.1 mₑ. At the edge's own wavevector, the next band of its spin lies 0.15 eV higher. Among the states within 0.1 eV of the edge, that vertical distance falls to zero.", "The gap of these bands, 0.60 eV, is well under HSE06's, 1.64, so their edges may be other states than the real ones, or have other shapes.", "The magnetic cell is twice as large as the crystal's primitive cell. That folds the bands, so the next band can be the same one, brought from another wavevector."], "on_the_method": {"known_error": "We have no test on magnets or on bands as narrow as its electrons' and holes', whose masses depend strongly on the functional, and whose real carriers often hop as small polarons."}}, "run_times": {"this_property": ["r²SCAN single point with band energies, 4 runs (24 atoms, 96 k-points, spin-polarised): from 4.8 min (bands at 298 k-points) to 11 min (bands at 320 k-points) on 16 vCPUs, summing to 35 min.", "BoltzTraP2, band interpolation and Boltzmann transport (24 atoms, 20 bands, 329 irreducible k-points): 7 s on 4 vCPUs (AMD EPYC).", "Together these used 9.4 vCPU-hours."]}}